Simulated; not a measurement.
{"formula": "LiCa2Al", "space_group": "Fm-3m", "property": "optical response and colour of a metal", "method": {"name": "r²SCAN", "program": "dft", "known_error": "In our tests on 21 metals, its reflectance near 633 nm missed the measured one by 4 percentage points in the median, but by 19 to 28 in copper, TiN and AuAl₂, and in an earlier test by 38 in VN."}, "notes": ["The spectrum is that of independent particles, without local fields or spin–orbit coupling. The free electrons' damping isn't calculated, but taken as 0.1 eV. The transitions between bands are smeared by 0.1 eV, and their lifetimes, which would smooth peaks and dips, are left out.", "A reflectance is a flat surface's at normal incidence, and the colour is that of its mirror reflection in daylight. They and ε are means over polarisations. The film is free-standing and has that mean ε, and the sunlight is AM1.5G. The sphere is far smaller than the wavelength, and a value for a range is a mean over photon energy. The dip is the lowest clear local minimum from 390 to 750 nm, and its place is only rough.", "The lowest plasmon is taken as the first energy at which ε₁ rises through zero with an ε₂ under 2, or under 5 if that zero is sharp. The strongest peak of energy loss can lie far higher. Over 8 eV ε₁ often grazes zero, so the plasmon can be many eV wide, and another zero could have counted. Its energy hasn't been tested against measurement."], "values": {"unscreened_plasma_energy_of_free_electrons_eV": 2.76, "lowest_plasmon_eV": 9.7, "interband_onset_eV": null, "reflectance_percent": {"450 nm": 52, "550 nm": 40, "633 nm": 39, "650 nm": 40}, "permittivity_at_633_nm": {"ε1": 0.48, "ε2": 9.0}, "dip_in_reflectance": {"wavelength_nm": 630, "reflectance_percent": 39}, "interband_ε2": {"0.5 eV": 58, "0.75 eV": 54, "1 eV": 28, "1.25 eV": 13, "1.5 eV": 11, "2 eV": 9.2, "3 eV": 7.7, "5 eV": 2.3}, "colour_CIELAB": {"L*": 70, "a*": 2, "b*": -12, "C*": 12}, "sunlight_absorbed_by_an_opaque_piece_percent": 45, "daylight_through_a_10_nm_film_percent": 39, "absorption_of_a_small_sphere_in_water_um2_per_um3": {"400 to 700 nm": 25, "700 to 1350 nm": 11}, "mean_interband_ε2_from_800_to_2500_nm": 32}, "structure": {"cell": {"a": 7.618}, "sites": [["Li", "4a", 0, 0, 0], ["Ca", "8c", 0.25, 0.25, 0.25], ["Al", "4b", 0.5, 0.5, 0.5]], "relaxed_in": "r²SCAN", "starting_structure": "a calculated one from the Open Quantum Materials Database"}, "ground_state": {"method": "r²SCAN", "program": "dft", "energy_above_hull_meV_per_atom": 0, "magnetic_order": "none"}, "notes_on_the_results": {"notes": ["The mean ε₁ first rises through zero at 0.32 eV, but with an ε₂ of 61 that is too damped to count as a plasmon. The lowest zero that is sharp, or has little loss, is the plasmon at 9.70 eV.", "Up to 8 eV, the mean ε₂ of the transitions between bands has local peaks of 56 at 0.6 eV and 13 at 2.5 eV. It is already over 1 at 0.3 eV, the lowest energy that is looked at, so no onset is given. A clear window, in which it stays under 1 just above the plasmon, is looked for only where the plasmon lies under 5 eV.", "Between 0.5 and 5 eV, a small sphere of it in water absorbs with its most prominent peak at 4.68 eV, where its cross-section for each volume is 161 μm² per μm³ and ε is −2.5 + 2.7i. The sphere's plasmon needs ε₁ near −3.5 and a small ε₂."]}, "run_times": {"this_property": ["r²SCAN single point with independent-particle optics (4 atoms, 8×8×8 k-mesh, 55 bands, k·p interpolation between the k-points): 18 s on 4 vCPUs (Intel Xeon)."]}}